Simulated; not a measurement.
{"step": "AlH3(N(CH3)3)* → AlH2(N(CH3)3)* + H*", "covered_by": "chd*, 3 in the cell, or 1.9 a nm²", "abbreviations": {"chd": "1,3-cyclohexadiene, C6H8"}, "face": "RuAl(100)", "about": "Part of a network of reactions for the thermal atomic layer deposition of RuAl on itself. The slab was cut from the crystal at rev-vdW-DF2's lattice (a = 2.993 Å), and is 8.8 Å thick, with its lowest 57% of atoms held and Al outermost. In rev-vdW-DF2 it had the lowest surface energy of 8 endings of 5 low-index faces that aren't polar, each in its smallest cell, at chemical potentials midway between those of the film's equilibria with its two neighbouring solids. In rev-vdW-DF2's tests of this slab with Cl, CO and an adatom, a finer k-mesh than the energies' moved an energy of adsorption by up to 0.02 eV (0.9%), a wider cell (where the site was the same) by 0.02 eV (0.9%), and more held layers by 0.02 eV (1.2%), where the percentages are of those energies' mean size.", "method": "Plane-wave PAW DFT in our DFT code. rev-vdW-DF2 made the structures and vibrations, from starts that learned potentials proposed, and r²SCAN+rVV10, optB88-vdW and RPBE are single points on those structures. optB88-vdW is close kin to rev-vdW-DF2, so their agreement shows little. RPBE has no dispersion, so it binds large fragments too weakly, to the slab and to each other. A star marks what is adsorbed. Energies are electronic, with no zero-point energy unless they say so. PET-MAD ran with D3 dispersion. The slab is Al72Ru54, with its lowest 72 atoms held, in a cell of 1.61 nm² by 27.5 Å, with a dipole correction. Its k-mesh is 2×2 shifted for structures and 3×3 for energies, which are extrapolated from a Gaussian smearing of 0.2 eV. Each energy had a search for lower electronic states. rev-vdW-DF2's also tested for a magnet, and the other methods have spin only where it found one. In a bond or a structure the slab's atoms are marked (s) and the layer's (l), and z is from the slab's highest atom under the layer alone. Atoms count as bonded within 1.22 times the sum of their covalent radii plus 0.1 Å, and hollows of different stacking aren't told apart. Wavenumbers are with the slab held still, so by the reduced mass the stretch of a bond to one of its atoms is too low, by up to about half where that atom is much the lighter. The layer is held still too, so the stretch of a heavy atom's bond to one of its light atoms can be several times too low. The layer's copies are spectators, and whatever the equation names is added to them. Every structure has that same count, which stay whole on the slab but are arranged anew, and its energy is taken against the layer alone, as its own search arranged it, which needn't be the lowest way. What is added can squeeze the spectators into the rest of a small cell, which can cost more than on a wide face at this coverage. Only a metal atom that is added, bare or in a complex, may bond to spectators, and not if one of its ligands is their like. Any other bond to one counts as another species, and so as another step. Whether such a layer would form, or last at a process's temperature, isn't tested here. Each reactant and product is at its lowest found, in a cell of its own with the whole layer. But AlH3(N(CH3)3)* was sought by landing the free molecule, so a lower form may lie behind a barrier. A path may pass through such a form, and the values still count from the given one.", "the_layer_alone_in_rev-vdW-DF2": {"copies_by_their_bonds": {"C to 1 Al (×4)": 2, "C to 1 Al (×3)": 1}}, "search": "The learned potential PET-MAD began 18 scans and 40 guesses with the bonds half made, tried tops in 64 further arrangements of the spectators, and refined the lowest. DFT tried 2 of its lowest paths, and a lower one may exist. Moves between sites, of the spectators too, are taken to be faster than the step.", "known_errors": ["Against 15 barriers of small molecules on Ru, Rh, Ir and NiAl, derived from measurements (three are those of functionals that match molecular beams, one of them RPBE), the mean absolute error was 0.41 eV (46% of the mean size) in rev-vdW-DF2, 0.50 (55%) in r²SCAN+rVV10, 0.35 (39%) in optB88-vdW and 0.16 (18%) in RPBE. On average rev-vdW-DF2 put the 7 from the gas 0.56 eV (77%) too low, the 5 splittings on the surface 0.29 eV (31%) too low and the 3 recombinations 0.28 eV (22%) too high. In rev-vdW-DF2, 29 differences between them of over 0.2 eV (0.87 on average) were 58% off, and 86% had the right sign. So rev-vdW-DF2 missed our pass mark (0.2 eV and 25%, with differences under 50% off and 85% right in sign). RPBE met it. Trends between faces are barely tested. No measured case had a halogen, a precursor or a large ligand, or was on Mo or a silicide.", "In all 26 whole reactions that were checked against tabulated enthalpies (of metal halides, carbonyls and RuO₄), all four methods put the way from the gaseous precursor to the film too far uphill, by a mean 1.6 to 1.9 eV a molecule (47% to 57% of the mean size). Their spread doesn't show this error, and how it's shared among the steps is unknown.", "That check is of clean faces. Among spectators only two values were checked, water's binding among O on Ru and CO's barrier to burning among O on Rh (with 0.44 of a layer, against the measured 0.5), and the mean absolute error was 0.18 eV (20% of the mean size) in rev-vdW-DF2, 0.33 (37%) in r²SCAN+rVV10, 0.18 (21%) in optB88-vdW and 0.27 (30%) in RPBE. These are too few for a pass.", "A lower arrangement may exist. A fragment that is no step's reactant has seldom had such a start.", "Of 161 random states and tops on covered faces, a search twice as long from another seed found one lower by over 0.1 eV for 29 (18%), by 1.12 eV at most, and only a higher one for 25. It found one for 1 of the 2 that had none.", "In 14 random cases with no spin in the narrower cells, VASP's r²SCAN+rVV10 gave the saddles' heights over their two ends within 0.008 eV of this program's on average (1.0% of their mean size), and 0.04 eV at worst."], "outcome": "The top is a saddle that was converged on DFT's forces, with a negative curvature along its mode. DFT relaxations from its two sides gave the structures before and after it. Those could stop at 0.05 eV/Å, so either may be a shelf and no true minimum.", "top_above_the_reactants_eV": {"covered": {"rev-vdW-DF2": 0.75, "r²SCAN+rVV10": 0.87, "optB88-vdW": 0.74, "RPBE": 0.77, "range": "0.13 eV, 17% of their mean size (0.13 eV without RPBE)"}, "clean": {"rev-vdW-DF2": 0.88, "r²SCAN+rVV10": 1.01, "optB88-vdW": 0.86, "RPBE": 0.84}}, "top_above_the_free_molecule_eV": {"covered": {"rev-vdW-DF2": -1.54, "r²SCAN+rVV10": -1.65, "optB88-vdW": -1.58, "RPBE": -0.39, "range": "1.26 eV, 98% of their mean size (0.11 eV without RPBE)", "signs": "agree"}, "clean": {"rev-vdW-DF2": -1.23, "r²SCAN+rVV10": -1.32, "optB88-vdW": -1.21, "RPBE": -0.44}}, "rise_of_the_top_from_the_clean_face_eV": {"rev-vdW-DF2": -0.31, "r²SCAN+rVV10": -0.33, "optB88-vdW": -0.37, "RPBE": 0.05, "range": "0.42 eV, 158% of their mean size (0.06 eV without RPBE)", "signs": "differ, but only by RPBE's"}, "entrance": "PET-MAD pressed the molecule through the layer onto the slab and lifted it off in several ways, and DFT relaxed only the highest point of the lowest one or two, with the height of its centre held and springs that keep its bonds from stretching far, which can raise it. A point whose layer then moved by over 0.8 Å is passed over, so the easiest way in may be lower. It lay 5.2 Å from the slab, and at -0.23 eV against the free molecule in rev-vdW-DF2. So no clear barrier over the gas was seen, but the potential may hide one further in.", "rates": {"about": "By transition-state theory, at kT/h over the highest in free energy of the top and the two sides, with no tunnelling, diffusion or count of equivalent paths. Where two fragments meet, a constant is per site, and is to be multiplied by both coverages. The adsorbate's atoms vibrate harmonically on a rigid slab, with imaginary modes and those under 50 cm⁻¹ raised to that, which understates the entropy of what is loosely bound. They leave out the layer's own vibrations and the entropy of its arrangements. The products apart have no energy here, so no rise to them is counted.", "°C": [200, 300, 400], "forward": {"rev-vdW-DF2_zero_point_change_to_the_top_eV": -0.09, "rev-vdW-DF2_prefactor_over_the_top_at_300_°C_per_s": "1.0e+13", "log10_rate_constant_per_s": {"rev-vdW-DF2": [5.9, 7.2, 8.1], "r²SCAN+rVV10": [4.6, 6.2, 7.2], "optB88-vdW": [6.0, 7.3, 8.2], "RPBE": [5.7, 7.0, 8.0], "range": [1.4, 1.1, 1.0], "range_without_RPBE": [1.4, 1.1, 1.0]}}, "from_the_gas": {"about": "Of an ideal gas that is trapped at every collision, and then either leaves or takes this step, on 15 sites a nm². It assumes a free way to where the path begins, which may be a ready hole in the layer, so the real chance may be orders of magnitude lower.", "collisions_per_site_and_s_at_10_Pa": [8600.0, 7800.0, 7200.0], "log10_chance_per_collision_if_the_way_in_is_free": {"rev-vdW-DF2": [0.0, 0.0, 0.0], "r²SCAN+rVV10": [0.0, 0.0, 0.0], "optB88-vdW": [0.0, 0.0, 0.0], "RPBE": [-1.2, -1.8, -2.2], "range": [1.2, 1.8, 2.2], "range_without_RPBE": [0.0, 0.0, 0.0]}}}, "in_rev-vdW-DF2": {"apart": {"AlH3(N(CH3)3)*": "Al to 4 Al and 1 Ru; H to 1 Al (×3)", "H*": "H to 1 Ru"}, "along_the_path": {"before": {"eV_against_the_top_on_the_structures_mesh": -0.72, "parting_Al1–H15_Å": 1.82, "bonded": "Al to 4 Al and 1 Ru; H to 1 Al (×3)"}, "top": {"eV_against_the_top_on_the_structures_mesh": 0.0, "parting_Al1–H15_Å": 3.78, "bonded": "Al to 4 Al and 1 Ru; H to 1 Al (×3)"}, "after": {"eV_against_the_top_on_the_structures_mesh": -0.3, "parting_Al1–H15_Å": 4.9, "bonded": "Al to 4 Al and 1 Ru; H to 1 Al (×3)"}}, "at_the_top": {"bonds_to_the_slab_Å": {"Al1–Ru(s)": [2.49], "Al1–Al(s)": [2.56, 2.58, 2.96, 2.97], "H15–Al(s)": [1.83], "H16–Al(s)": [1.86], "H17–Al(s)": [1.84]}, "own_bonds_Å": {"Al1–N6": 2.06, "C2–N6": 1.49, "N6–C7": 1.49, "N6–C11": 1.49, "Al1–H16": 1.73, "Al1–H17": 1.73}, "bader_charge_e": -0.59, "bader_charges_e": {"Al1": 1.9, "C2": 0.28, "N6": -1.14, "C7": 0.27, "C11": 0.26}, "work_function_eV": {"the_layer_alone": 3.58, "with_it": 2.97}, "wavenumbers_cm-1": "161i 61 68 82 136 169 180 244 268 291 298 305 373 413 417 506 590 656 670 796 972 977 1022 1037 1079 1084 1109 1145 1214 1225 1228 1350 1358 1385 1389 1422 1426 1427 1431 1450 1452 1459 2917 2921 2934 2990 2998 3014 3016 3032 3046", "to_the_nearest_spectators_Å": ["H15–H(l) 2.29", "H16–H(l) 2.44", "H13–H(l) 2.61"], "structure_Å": "Al1 0.00 0.00 1.30; C2 0.19 0.47 4.15; H3 -0.88 0.69 4.07; H4 0.76 1.37 3.91; H5 0.43 0.14 5.18; N6 0.54 -0.62 3.19; C7 -0.21 -1.85 3.56; H8 0.04 -2.14 4.59; H9 -1.29 -1.66 3.47; H10 0.08 -2.66 2.87; C11 2.00 -0.89 3.25; H12 2.24 -1.72 2.57; H13 2.55 0.01 2.95; H14 2.29 -1.16 4.28; H15 1.45 -3.49 1.24; H16 -1.69 -0.08 1.63; H17 0.23 1.69 1.61; Ru(s) 0.24 -0.25 -1.17; Al(s) 0.28 2.08 -0.19; Al(s) 2.49 -0.20 -0.30; Al(s) -2.08 -0.20 -0.18; Al(s) 0.32 -2.55 -0.18; Al(s) 2.27 -4.34 -0.15; H(l) 0.42 -5.29 2.22; H(l) -3.88 -0.95 2.29; H(l) 4.56 1.64 2.57"}}, "notes": ["Some of the clean face's values are from a cell of another width."], "doubts": ["Some of these results are doubtful; see the notes after them."], "notes_on_the_results": {"doubts": ["H* had the program's warning on its electronic state: density in vacuum."]}, "run_times": ["a search for a fragment's layers with the learned potential PET-MAD (252 atoms): 9,763 s on 16 vCPUs (AMD EPYC).", "anneals by molecular dynamics, and relaxations with a learned potential, and not DFT (168 atoms): 52 s on one shared H100.", "relaxations with a learned potential, and not DFT (168 atoms): 2 s on one shared H100.", "rev-vdW-DF2 relaxation of a slab in our DFT code, 4 runs (168 atoms): 242 to 292 s each on 16 vCPUs (AMD EPYC).", "rev-vdW-DF2 single point on a slab in our DFT code, with a search for lower electronic states, 3 runs (168 to 185 atoms): 46 to 397 s each on 16 vCPUs (AMD EPYC).", "a search for a fragment's poses with the learned potential PET-MAD (143 atoms): 1,242 s on 16 vCPUs (AMD EPYC).", "a search for a step's saddles with the learned potential PET-MAD, 2 runs (143 to 185 atoms): 2,619 to 2,850 s each on 16 vCPUs (Intel Xeon).", "a search for a fragment's poses among spectators with the learned potential PET-MAD (185 atoms): 2,983 s on 16 vCPUs (Intel Xeon).", "rev-vdW-DF2 search for a saddle and its ends in our DFT code, with the learned potential PET-MAD choosing the steps (185 atoms): 1,165 s on 16 vCPUs (AMD EPYC).", "r²SCAN+rVV10 single point on a slab in our DFT code, with a search for lower electronic states, 2 runs (168 to 185 atoms): 254 to 480 s each on 16 vCPUs (AMD EPYC, Intel Xeon).", "optB88-vdW single point on a slab in our DFT code, with a search for lower electronic states, 2 runs (168 to 185 atoms): 142 to 152 s each on 16 vCPUs (AMD EPYC, Intel Xeon).", "RPBE single point on a slab in our DFT code, with a search for lower electronic states, 2 runs (168 to 185 atoms): 70 to 110 s each on 16 vCPUs (AMD EPYC).", "rev-vdW-DF2 force constants of an adsorbate by finite differences in our DFT code, 3 runs (185 atoms): 996 to 1,450 s each on 16 vCPUs (AMD EPYC, Intel Xeon)."]}